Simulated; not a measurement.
{"material": "amorphous Hf₇₄La₂₆ oxynitride with 27% N", "nominal_atomic_percent": {"Hf": 27.95, "La": 9.82, "N": 16.8, "O": 45.43}, "how_its_cells_were_made": "The learned potential PET-MAD-S 1.6 cooled 6 melts of about 99 atoms (starting temperature 4500 K) at 98 to 99 K/ps, with its pressure corrected to DFT's, to 45% of their starting temperature, and then to 300 K in a few ps. VASP, in r²SCAN+rVV10 without spin, then relaxed each glass's atoms and volume at 0 K. Springs kept the hot anions from pairing. So fast a quench leaves more disorder than a real glass has, and the composition may really crystallise or unmix.", "cell": "Number 4 of 6. One cell's values scatter about the glass's.", "atoms_in_the_cell": {"Hf": 29, "La": 10, "N": 18, "O": 46}, "structure": {"method": "A learned potential's quench, last relaxed in r²SCAN+rVV10 by our DFT code.", "cubic_cell_side_angstrom": 11.378, "positions_angstrom": {"Hf": [[3.66, 8.72, 1.68], [1.02, 2.08, 9.36], [11.12, 2.99, 4.39], [9.03, 9.65, 7.2], [6.88, 9.3, 4.24], [3.15, 6.99, 7.39], [3.08, 4.49, 10.19], [7.59, 6.58, 9.93], [1.49, 0.46, 3.63], [0.66, 8.98, 2.77], [9.37, 0.51, 9.55], [7.6, 2.87, 5.21], [9.49, 11.15, 3.71], [5.14, 0.79, 5.96], [6.38, 3.33, 10.82], [10.84, 1.18, 6.82], [0.76, 4.98, 7.08], [4.16, 8.1, 10.18], [1.01, 7.18, 0.19], [11.18, 0.64, 0.8], [2.44, 2.55, 6.1], [1.31, 3.39, 1.29], [8.92, 8.08, 1.7], [5.41, 3.99, 7.5], [3.44, 9.74, 4.58], [6.38, 0.95, 8.83], [0.67, 7.94, 5.66], [5.96, 5.82, 5.07], [10.25, 7.05, 8.46]], "La": [[7.12, 0.38, 1.17], [4.76, 2.68, 3.08], [5.98, 8.95, 7.56], [3.36, 0.51, 0.32], [1.23, 9.73, 9.01], [2.34, 5.6, 3.66], [9.32, 6.26, 4.88], [9.0, 3.78, 1.75], [8.84, 3.7, 8.3], [6.0, 5.9, 1.65]], "N": [[6.46, 2.2, 7.23], [8.07, 9.74, 2.59], [3.64, 8.75, 8.25], [1.1, 7.09, 7.55], [8.4, 7.96, 8.45], [11.05, 0.94, 4.7], [8.34, 10.3, 5.39], [1.97, 7.47, 2.08], [10.49, 2.06, 8.77], [7.89, 1.96, 9.93], [3.22, 0.46, 5.12], [10.51, 10.79, 7.92], [1.54, 1.4, 1.82], [7.09, 7.46, 5.0], [0.89, 0.25, 10.47], [2.57, 10.18, 2.68], [0.34, 3.15, 6.28], [11.11, 10.75, 2.46]], "O": [[5.91, 7.57, 9.44], [5.32, 1.47, 10.49], [2.6, 4.73, 6.29], [2.88, 7.84, 5.45], [10.71, 8.06, 3.96], [1.26, 9.72, 4.79], [10.11, 5.43, 7.15], [1.61, 1.26, 7.61], [7.24, 4.6, 6.27], [6.65, 4.66, 9.07], [6.59, 4.2, 3.81], [10.85, 8.08, 1.19], [0.43, 5.99, 5.12], [3.02, 3.99, 2.16], [4.49, 7.14, 0.62], [4.75, 4.38, 11.35], [11.34, 7.93, 9.92], [4.01, 3.45, 8.71], [4.96, 0.78, 1.94], [9.25, 3.83, 4.24], [1.87, 2.62, 4.22], [8.58, 6.33, 2.54], [10.27, 8.17, 6.57], [0.13, 4.21, 2.73], [7.78, 10.83, 8.57], [4.97, 6.01, 6.83], [9.38, 11.28, 0.05], [10.8, 2.63, 0.54], [8.83, 1.33, 2.71], [1.48, 5.22, 0.07], [4.91, 8.87, 3.24], [4.51, 9.76, 0.06], [9.42, 5.7, 9.68], [7.55, 4.93, 0.12], [4.44, 2.91, 5.8], [4.62, 5.94, 3.63], [2.32, 2.7, 10.91], [6.41, 1.39, 4.5], [5.36, 10.13, 5.41], [9.11, 2.11, 6.33], [2.27, 8.61, 10.99], [6.81, 2.76, 1.33], [5.11, 11.19, 7.77], [7.7, 7.66, 0.25], [1.35, 4.11, 8.84], [3.31, 6.32, 9.39]]}}, "density": {"method": "The volume that VASP's r²SCAN+rVV10 gave after the learned potential's quench.", "known_error": "It was 4% from the measured density (root mean square) in 45 oxide glasses and dense films.", "g_per_cm3": 8.52}, "thermal_conductivity": {"method": "Calculated by the harmonic theory of Allen and Feldman, in r²SCAN+rVV10 without spin, by our plane-wave PAW DFT code. That relaxed the cell's atoms again at its volume, to 0.003 eV/Å, and found its force constants by perturbation theory, at 500 eV and Γ. They were interpolated to 4×4×4 wavevectors, with the long-ranged forces of the Born charges. A mode's diffusivity sums its couplings to the others by the heat flux, and we gave that sum's delta function a Gaussian's standard deviation of 1 meV, which is four spacings of the lower half of the modes. The modes have Bose–Einstein statistics, and the structure is frozen at every temperature. Anharmonicity, the long free paths of sound waves, any electrons' heat and a film's interfaces are left out.", "known_error": "It usually reads low, and it failed its check on films. For about 55 bulk oxide glasses at room temperature, it gave a median 0.8 of the measured value, and 0.65 to 1.1 for eight in ten. About a quarter of those were measured as diffusivities, which we multiplied by our own heat capacities. For 19 oxide and nitride films the median was 0.8 too, but that range was 0.5 to 1.6, and it predicted the changes between one laboratory's films no better than assuming none. In–Zn and In–Ga–Zn oxides read 0.45 to 0.75, and no oxide of Hf or Zr could be checked. Other temperatures are nearly unchecked, and the cold values can be much lower still, as Si₃N₄'s was at 100 K.", "at_300_k_w_per_m_k": 0.711, "along_x_y_and_z_at_300_k_w_per_m_k": [0.779, 0.63, 0.724], "by_temperature_w_per_m_k": {"100 K": 0.377, "150 K": 0.502, "200 K": 0.595, "250 K": 0.663, "300 K": 0.711, "400 K": 0.771, "500 K": 0.804, "600 K": 0.824}}, "dielectric_response": {"method": "Perturbation theory in r²SCAN+rVV10 by our DFT code, on a shifted 2×2×2 mesh, with the ions' part from the harmonic modes at Γ. One soft mode can dominate that part in a cell.", "known_error": "These weren't themselves checked against measurements. In 356 oxide cells both constants were a median 2% above those of a method in VASP, whose static constant erred by about 25% against measured oxides. That one was 1.6 to 1.8 times too high for five of nine films with much La or Zr, and only 0.4 to 0.6 of the four highest measured constants, those of Nb₂O₅, SrTa₂O₆, LaLuO₃ and a bismuth borate.", "electronic_dielectric_constant": 5.01, "static_dielectric_constant": 24.0, "mean_born_charges_e": {"Hf": 4.62, "La": 4.31, "N": -3.18, "O": -2.61}}, "run_times": ["r²SCAN+rVV10 relaxation, perturbation theory with a field and Allen–Feldman sums in our DFT code (103 atoms): 1,152 s on 16 vCPUs (AMD EPYC)."]}